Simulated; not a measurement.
{"formula": "RhPd6Ag", "space_group": "C2/m", "property": "magnetocrystalline anisotropy and orbital moments", "method": {"name": "r²SCAN with spin–orbit coupling, in the projected form, by second variation, summed by tetrahedra, without the spins' canting", "program": "dft", "known_error": "On 20 ferromagnetic metals in our tests, given their measured structures and orders, it had the measured easy direction for 16 and the anisotropy constant within a factor of two for 10, but another order can reverse its sign. r²SCAN has no unique form for spins that can tilt. On 60 random magnets with small cells, in the DFT code but with smearing, older PAW data and coarser k-meshes, the spin–orbit part in its multicollinear form, which we trust less, differed from the projected form's by a median of 21%, and had the other sign for 6."}, "notes": ["The anisotropy field is 2K/M, the magnetic hardness is √(K/μ₀M²), and the bound on the energy product is for a coercivity as large as that field.", "The anisotropy is for 0 K, and includes the dipolar energy. We haven't tested the orbital moments against measurements.", "An element's sites are numbered as they come in the structure.", "The remaining notes are on the crystal's structure and ground state.", "r²SCAN can give a metal moments that are too large, or that the real one lacks, and can choose the wrong order."], "caution": "The crystal's structure or ground state is in some doubt; see the notes after the results.", "structure": {"cell": {"a": 8.79, "b": 3.918, "c": 7.848, "beta": 116.43}, "sites": [["Rh", "2a", 0, 0, 0], ["Pd", "4i", 0.2489, 0, 0.3717], ["Pd", "4i", 0.2504, 0, 0.8785], ["Pd", "4i", 0.4979, 0, 0.7559], ["Ag", "2c", 0, 0, 0.5]], "relaxed_in": "r²SCAN", "starting_structure": "a calculated one from the Alexandria database"}, "values": {"anisotropy_constant_MJ_per_m3": 0.61, "anisotropy_energy_meV_per_magnetic_atom": 0.46, "easy_axis": "b", "hard_axis": "[1 0 0.92]", "direction_is_clear_of_the_k_point_error": true, "anisotropy_field_T": 4.5, "magnetic_hardness_parameter": 2.54, "bound_on_the_energy_product_kJ_per_m3": 24, "spin_magnetisation_T": 0.35, "orbital_moments_μB": {"spins along b": {"Rh": 0.136, "Pd1": 0.041, "Pd2": 0.052, "Pd3": 0.045, "Ag": 0.003}, "spins along [−0.54 0 1]": {"Rh": 0.125, "Pd1": 0.04, "Pd2": 0.053, "Pd3": 0.047, "Ag": 0.002}}}, "ground_state": {"method": "r²SCAN", "program": "dft", "energy_above_hull_meV_per_atom": 44, "magnetic_order": "ferromagnetic"}, "notes_on_the_results": {"notes": ["Spin–orbit coupling is added to the collinear state by second variation. In r²SCAN the spin moments within atomic spheres are Rh 1.40, Pd1 0.34, Pd2 0.44, Pd3 0.38 μB. The magnetic atoms are taken to be those of Rh.", "The easiest direction is b. Spins along [−0.54 0 1] cost 0.46 meV per magnetic atom more, and along [1 0 0.92], the hardest, 1.10. The barrier between the first two is K = 0.61 MJ/m³, to within about 0.06 from the k-points and how they are summed.", "In meV per magnetic atom, the energy along [−0.54 0 1] less that along b is made of +0.46 from spin–orbit coupling in second variation with smearing, +0.01 from removing the smearing and +0.00 from the dipolar fields between the atoms (without a sample's shape). Half the change in each element's spin–orbit energy is Rh −0.09, Pd +0.44, Ag +0.07. That splits what two elements cause together equally between them, and would add up to the first part if second order were exact.", "Orbital moments are means over a site's atoms, projected on orthogonalised (Löwdin) atomic orbitals, in second variation, and positive where parallel to the atom's spin.", "The dipolar part is summed over the spin density of the run without spin–orbit coupling. It leaves out each atom's field on itself, taking an atom to be all the points that lie nearest to it.", "In its projected form, r²SCAN sees the spin density only along the direction that is being tested, so a tilt of the spins away from that direction has no exchange field. Symmetry lets the spins cant when they lie along some of these directions. The projected form leaves out the energy of that canting, which can exceed the whole anisotropy, and reverse its sign.", "The finest k-mesh has 10,125 points. The directions' energies are summed on it by tetrahedra, which have no smearing but converge more slowly with the k-mesh. The density, the spin and orbital moments and the elements' shares have a Gaussian smearing of 0.1 eV. The PAW data and the cutoff, of 495 eV, are the defaults of the DFT code.", "The remaining notes are on the crystal's structure and ground state.", "The ground state leaves out spin–orbit coupling, which is strong on Rh, and can change or remove the moments, and with them the order and any gap."]}, "run_times": {"this_property": ["r²SCAN single point (8 atoms, 375 k-points, spin-polarised): 20 s on 8 vCPUs (Intel Xeon).", "NumPy and SciPy, dipolar sum over the spin density: 2 s on 8 vCPUs (Intel Xeon).", "r²SCAN single point with force-theorem magnetic anisotropy, continued from the converged state, 2 runs (8 atoms, 375 k-points, spin-polarised): 4.1 min (3,000-point k-mesh for the non-self-consistent bands) and 10 min (10,125-point k-mesh for the non-self-consistent bands) on 8 vCPUs (Intel Xeon).", "Together these used 1.9 vCPU-hours."]}}